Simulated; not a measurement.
{"material": "amorphous SiO₂/largely crystalline HfO₂ with an oxide layer of 50% Dy and 50% Nd", "family": "dipole layers between amorphous silica and largely crystalline hafnia", "design": {"dopant": "Dy", "codopant": "Nd", "share": 50}, "added_cations_1e14_per_cm2": {"Dy": 3.63, "Nd": 3.63}, "method": "Learned potentials made this structure. NEP89 quenched the two films, and PET-MAD relaxed them, and then, with every mass set to 25 u, melted the middle of the stack at 5000 K, held it at 3200 K for 4.5 ps, cooled it to 1400 K in 9 ps and then to 100 K, and relaxed it. r²SCAN in our DFT code at 500 eV (PAW, Γ point, dipole correction) then relaxed it for up to 12 steps, towards 0.12 eV/Å. Atoms tagged 0 stayed where the potentials put them, and those tagged 2 moved as one body. The undoped stacks' and crystalline oxides' values were calculated beforehand in our DFT code, with the same PAW files. A threshold shift is the vacuum step of a blank, which is the same stack with a layer of HfO₂, less this stack's. The learned potential is poor for open 4f shells, so it melted Y in place of Dy, and only the DFT relaxation tells the two apart. There Dy is trivalent, with its 4f electrons held in the core, so their levels are left out of the gap. The learned potential is poor for open 4f shells, so it melted La in place of Nd, and only the DFT relaxation tells the two apart. There Nd is trivalent, with its 4f electrons held in the core, so their levels are left out of the gap.", "check_against_measurements": "This method missed its check: for six elements, differences between mean shifts were 0.32 V off, where 0.25 was allowed and predicting no change gives 0.44. That supports a large change's direction, and not its size. The other quantities are unchecked. Measured with Dy alone, in other stacks: about −0.25 V from a 1 nm cap, of which an unknown share reached the interface (Van Elshocht et al., Journal of Vacuum Science and Technology B 27, 209, 2009). No measured shift was compared for Nd.", "limits": "There is no silicon channel, gate metal or fixed charge, and the layer was put at the interface by hand. The potentials have no explicit long-range electrostatics. PET-MAD's energies favour large dipoles more than r²SCAN's do, so it probably exaggerates differences between layers. The slab's free faces can set its gap. The melt's height is fixed by an assumed volume for each oxide, which the added thickness mostly repeats.", "note": "This is one small glass. Its step scatters from glass to glass by 0.6 to 1.2 V, depending on the layer, so only the mean of many is a prediction. A state's shares are as our DFT code divides it among the atoms, and another division would give other shares.", "caution": "Some of these results are doubtful; see the notes after them.", "zero_of_the_shifts": "The blank only adds HfO₂ to HfO₂, which should shift nothing, yet its vacuum step lies 0.26 ± 0.05 V from that of the stack with no layer, for an unknown cause. So the zero of these shifts is unsure by about that much, and those from the blank were mostly more negative than the measured ones.", "threshold_shift_of_all_cells_V": {"mean": -0.592, "standard_error": 0.069, "cells": 128, "mean_from_the_stack_with_no_layer": -0.327}, "r2SCAN": {"vacuum_step_hafnia_less_silica_eV": -1.062, "slab_gap_eV": 3.952, "highest_filled_state_shares": {"Si": 0.03, "O": 0.95, "Hf": 0.0, "Dy": 0.01, "Nd": 0.0}, "lowest_empty_state_shares": {"Si": 0.01, "O": 0.46, "Hf": 0.15, "Dy": 0.19, "Nd": 0.19}, "threshold_shift_V": -1.021, "largest_force_left_eV_per_angstrom": 0.201, "dopants": {"Dy": {"effective_coordination_number": 4.8, "oxygen_bond_angstrom": 2.257, "share_of_its_oxygens_on_Si": 0.56, "share_of_its_oxygens_on_Hf": 0.44}, "Nd": {"effective_coordination_number": 5.82, "oxygen_bond_angstrom": 2.385, "share_of_its_oxygens_on_Si": 0.5, "share_of_its_oxygens_on_Hf": 0.59}}, "Si_O_Si_bridges": 40, "oxygens_on_one_Si": 16, "O_O_bonds": 0}, "structure_from_the_learned_potentials": {"cell_angstrom": [10.5, 10.5, 29.0], "elements": "Si Si Si O O Si O Si O O O O O Si O Si O Si O O O Si O O Si O O O O O Si Si Si O Si Si O Si O O O O Si O Si O O O O O Si Si O O O Si Si O O O Si O O Si O O O O O O O O Hf O O O Hf O O O O O O O O O O O Hf Hf O O O O Hf O Hf Hf Hf Hf Hf O O O O Hf O Hf O Hf Hf O O O O Hf O O Hf O Hf Hf Hf O O Hf Hf O Hf Hf O O O O Hf O O O O O O O O O Dy Dy Nd O O Nd Nd O O O O O O O Dy Nd O Dy O O", "tags": "10000010011110101010001000001111110011000001101000111111111011110110100012221221221222211111122111212121121212221121112221122111221221211122122111111111111111111111", "positions_angstrom": [[4.658, 7.627, 11.239], [4.351, 6.326, 8.685], [2.448, 8.462, 7.836], [2.838, 4.144, 5.996], [7.627, 9.33, 5.138], [5.653, 1.527, 7.586], [5.198, 0.723, 8.906], [7.677, 0.293, 5.833], [6.146, 0.677, 6.266], [8.151, 7.18, 16.238], [8.928, 7.84, 13.062], [4.004, 6.439, 10.283], [4.707, 9.035, 10.415], [7.079, 5.138, 5.939], [8.626, 10.146, 11.761], [1.261, 4.443, 6.246], [2.166, 4.264, 10.304], [0.442, 7.311, 6.187], [1.85, 9.017, 13.694], [1.574, 8.473, 6.453], [0.241, 3.421, 5.445], [9.214, 2.897, 5.761], [9.908, 3.801, 10.138], [8.537, 1.519, 5.102], [8.112, 7.9, 5.769], [5.745, 7.101, 8.527], [7.882, 7.853, 7.39], [10.353, 6.924, 7.638], [1.239, 2.11, 9.344], [0.51, 0.088, 10.849], [0.02, 7.647, 9.171], [9.494, 10.23, 10.406], [7.07, 5.919, 11.064], [0.077, 6.707, 10.444], [7.291, 6.694, 8.379], [4.309, 4.074, 6.675], [7.288, 9.924, 13.966], [8.641, 9.402, 13.261], [3.362, 9.729, 8.184], [4.557, 2.524, 6.987], [8.149, 4.062, 5.377], [8.451, 0.153, 7.251], [8.473, 1.536, 8.119], [9.487, 8.938, 9.45], [4.083, 10.241, 9.527], [7.405, 5.312, 7.53], [1.459, 8.413, 9.09], [3.285, 7.091, 7.751], [7.002, 2.208, 8.189], [9.685, 7.836, 5.334], [3.421, 8.611, 13.924], [8.018, 5.69, 15.644], [7.925, 6.599, 9.835], [3.773, 7.825, 12.55], [6.435, 5.535, 15.277], [1.16, 2.284, 13.549], [0.937, 9.992, 14.633], [8.834, 1.098, 9.656], [1.528, 1.028, 14.554], [4.376, 4.826, 8.109], [1.616, 1.235, 10.636], [6.208, 4.679, 10.414], [1.781, 2.037, 12.065], [0.886, 3.766, 9.427], [0.984, 4.418, 7.866], [3.115, 0.615, 10.477], [4.354, 9.856, 14.294], [9.368, 2.627, 7.359], [9.921, 10.002, 14.137], [7.318, 6.586, 5.204], [1.026, 5.926, 5.608], [5.529, 4.662, 5.749], [9.149, 1.468, 18.544], [3.79, 6.466, 22.075], [6.278, 1.22, 23.834], [3.79, 9.966, 22.077], [6.275, 2.743, 19.731], [6.32, 6.466, 21.878], [1.073, 6.462, 21.899], [9.088, 5.066, 14.6], [6.277, 4.718, 23.832], [3.478, 1.212, 23.895], [4.986, 1.262, 20.22], [8.717, 8.214, 23.898], [1.032, 4.713, 23.855], [6.277, 8.223, 23.828], [9.047, 2.959, 22.083], [10.388, 1.329, 20.278], [5.68, 9.972, 19.414], [1.01, 9.909, 19.775], [7.25, 0.823, 19.061], [8.024, 6.129, 19.286], [5.282, 4.675, 20.111], [6.319, 9.973, 21.874], [2.329, 6.463, 23.478], [9.063, 1.689, 16.576], [1.335, 6.44, 19.685], [5.743, 3.629, 15.947], [10.165, 1.211, 22.378], [8.968, 3.012, 15.156], [7.57, 9.964, 23.462], [4.982, 8.224, 20.278], [1.074, 9.964, 21.897], [1.864, 8.362, 18.857], [5.303, 6.25, 17.964], [2.329, 2.962, 23.478], [8.166, 3.191, 19.376], [10.162, 4.711, 22.38], [10.344, 8.097, 20.297], [7.57, 6.464, 23.465], [2.329, 9.963, 23.479], [9.046, 9.962, 22.081], [2.494, 4.662, 19.975], [2.612, 6.161, 17.991], [6.322, 2.962, 21.875], [1.504, 2.805, 19.681], [3.996, 4.874, 12.932], [0.074, 3.063, 18.289], [7.57, 2.96, 23.464], [3.477, 8.213, 23.894], [4.908, 4.716, 22.359], [3.855, 4.685, 18.376], [6.165, 6.637, 19.7], [1.074, 2.958, 21.896], [3.793, 2.965, 22.079], [9.291, 4.712, 18.635], [2.95, 5.158, 14.516], [3.593, 7.499, 15.166], [4.907, 8.217, 22.356], [4.91, 1.216, 22.358], [0.039, 6.296, 18.008], [1.033, 8.215, 23.855], [8.716, 4.71, 23.896], [8.227, 4.429, 16.765], [10.163, 8.214, 22.38], [10.445, 4.854, 20.26], [1.279, 9.558, 16.154], [10.058, 10.175, 18.391], [1.034, 1.215, 23.855], [8.72, 1.21, 23.897], [6.822, 8.43, 18.586], [9.047, 6.463, 22.086], [3.476, 4.715, 23.893], [5.597, 3.271, 17.897], [7.836, 3.149, 10.941], [5.825, 1.024, 13.687], [9.041, 8.151, 18.259], [4.706, 2.037, 15.373], [6.125, 7.096, 11.665], [3.148, 0.975, 16.881], [5.719, 7.869, 16.365], [7.134, 2.716, 14.647], [1.833, 3.542, 14.263], [5.926, 2.283, 11.86], [1.31, 6.265, 14.683], [10.049, 2.501, 13.538], [8.085, 5.109, 12.011], [2.842, 2.982, 18.067], [1.656, 7.408, 16.552], [10.24, 6.098, 12.569], [3.996, 4.641, 16.142], [4.18, 3.888, 11.124], [2.237, 0.886, 19.255], [4.741, 9.956, 17.69]]}, "structure_after_r2SCAN": {"cell_angstrom": [10.5, 10.5, 29.0], "elements": "Si Si Si O O Si O Si O O O O O Si O Si O Si O O O Si O O Si O O O O O Si Si Si O Si Si O Si O O O O Si O Si O O O O O Si Si O O O Si Si O O O Si O O Si O O O O O O O O Hf O O O Hf O O O O O O O O O O O Hf Hf O O O O Hf O Hf Hf Hf Hf Hf O O O O Hf O Hf O Hf Hf O O O O Hf O O Hf O Hf Hf Hf O O Hf Hf O Hf Hf O O O O Hf O O O O O O O O O Dy Dy Nd O O Nd Nd O O O O O O O Dy Nd O Dy O O", "tags": "10000010011110101010001000001111110011000001101000111111111011110110100012221221221222211111122111212121121212221121112221122111221221211122122111111111111111111111", "positions_angstrom": [[4.65, 7.589, 11.189], [4.351, 6.326, 8.685], [2.448, 8.462, 7.836], [2.838, 4.144, 5.996], [7.627, 9.33, 5.138], [5.653, 1.527, 7.586], [5.211, 0.702, 8.895], [7.677, 0.293, 5.833], [6.146, 0.677, 6.266], [7.991, 7.427, 15.826], [9.05, 7.971, 13.026], [3.999, 6.411, 10.263], [4.683, 9.03, 10.437], [7.079, 5.138, 5.939], [8.614, 10.28, 11.793], [1.261, 4.443, 6.246], [2.351, 4.167, 10.147], [0.442, 7.311, 6.187], [2.087, 9.664, 13.341], [1.574, 8.473, 6.453], [0.241, 3.421, 5.445], [9.214, 2.897, 5.761], [10.062, 3.782, 10.185], [8.537, 1.519, 5.102], [8.112, 7.9, 5.769], [5.745, 7.101, 8.527], [7.882, 7.853, 7.39], [10.353, 6.924, 7.638], [1.25, 2.064, 9.187], [0.512, 0.109, 10.817], [0.016, 7.668, 9.153], [9.484, 10.262, 10.414], [7.109, 5.954, 11.057], [0.14, 6.668, 10.354], [7.291, 6.694, 8.379], [4.309, 4.074, 6.675], [7.431, 9.94, 14.107], [8.757, 9.505, 13.277], [3.362, 9.729, 8.184], [4.557, 2.524, 6.987], [8.149, 4.062, 5.377], [8.451, 0.153, 7.251], [8.473, 1.536, 8.119], [9.468, 8.941, 9.499], [4.093, 10.234, 9.515], [7.405, 5.312, 7.53], [1.439, 8.466, 9.071], [3.285, 7.091, 7.751], [7.002, 2.208, 8.189], [9.685, 7.836, 5.334], [3.459, 8.836, 13.637], [7.855, 5.972, 15.17], [7.938, 6.659, 9.828], [3.632, 7.676, 12.462], [6.36, 5.855, 14.567], [1.044, 2.757, 13.14], [1.106, 10.515, 14.354], [8.86, 1.119, 9.648], [1.404, 1.652, 14.34], [4.376, 4.826, 8.109], [1.618, 1.233, 10.506], [6.342, 4.679, 10.397], [1.765, 2.143, 11.848], [0.992, 3.735, 9.382], [0.984, 4.418, 7.866], [3.122, 0.615, 10.442], [4.712, 9.808, 13.814], [9.368, 2.627, 7.359], [10.073, 10.2, 14.033], [7.318, 6.586, 5.204], [1.026, 5.926, 5.608], [5.529, 4.662, 5.749], [8.97, 1.717, 17.978], [3.636, 6.754, 21.427], [6.123, 1.507, 23.186], [3.636, 10.253, 21.428], [6.108, 3.041, 19.077], [6.166, 6.754, 21.229], [0.918, 6.75, 21.25], [9.192, 5.357, 14.472], [6.122, 5.005, 23.183], [3.324, 1.5, 23.247], [4.811, 1.556, 19.568], [8.563, 8.501, 23.249], [0.878, 5.0, 23.206], [6.123, 8.51, 23.179], [8.892, 3.247, 21.435], [10.243, 1.63, 19.635], [5.571, 10.26, 18.857], [0.893, 10.22, 19.129], [7.116, 1.114, 18.54], [7.893, 6.419, 18.725], [5.137, 4.963, 19.46], [6.165, 10.26, 21.225], [2.175, 6.751, 22.83], [8.741, 1.833, 16.025], [1.198, 6.719, 19.086], [5.632, 3.956, 15.266], [10.01, 1.498, 21.729], [8.881, 3.292, 14.787], [7.416, 10.252, 22.814], [4.822, 8.508, 19.64], [0.92, 10.252, 21.249], [1.799, 8.638, 18.342], [5.179, 6.558, 17.302], [2.174, 3.249, 22.829], [8.004, 3.486, 18.766], [10.007, 4.998, 21.732], [10.208, 8.394, 19.669], [7.416, 6.751, 22.816], [2.175, 10.251, 22.83], [8.892, 10.249, 21.433], [2.361, 4.972, 19.386], [2.452, 6.447, 17.403], [6.167, 3.25, 21.227], [1.297, 3.172, 19.021], [4.297, 4.754, 12.752], [-0.152, 3.351, 17.567], [7.415, 3.248, 22.816], [3.323, 8.501, 23.246], [4.754, 5.003, 21.71], [3.729, 5.006, 17.753], [6.01, 6.935, 19.029], [0.92, 3.245, 21.247], [3.638, 3.252, 21.431], [9.111, 5.009, 18.009], [3.03, 5.643, 13.934], [3.568, 7.833, 14.951], [4.753, 8.505, 21.708], [4.755, 1.503, 21.709], [-0.115, 6.613, 17.425], [0.879, 8.502, 23.207], [8.562, 4.998, 23.247], [7.798, 4.636, 16.254], [10.008, 8.501, 21.732], [10.314, 5.059, 19.601], [1.652, 10.099, 15.818], [9.918, 10.422, 17.757], [0.879, 1.502, 23.206], [8.565, 1.497, 23.248], [6.721, 8.746, 18.024], [8.893, 6.75, 21.437], [3.322, 5.002, 23.244], [5.376, 3.495, 17.235], [8.086, 3.201, 11.107], [6.02, 1.095, 13.396], [8.898, 8.397, 17.75], [4.745, 2.221, 14.8], [6.117, 7.113, 11.652], [3.207, 1.392, 16.457], [5.785, 8.431, 15.76], [7.152, 3.044, 14.008], [1.572, 4.229, 13.509], [6.027, 2.197, 11.557], [1.372, 6.8, 14.15], [9.9, 2.825, 13.058], [8.158, 5.224, 12.017], [2.606, 3.364, 17.442], [1.584, 7.832, 16.101], [10.295, 6.174, 12.481], [3.839, 4.89, 15.544], [4.392, 3.73, 10.934], [2.091, 1.229, 18.649], [4.747, 10.28, 17.066]]}, "notes_on_the_results": {"known_limit": "Where our DFT code holds a lanthanide's 4f shell in the core, it uses pslibrary's PAW files with an added f projector. That projector was set by agreement with VASP, so a repeat in VASP isn't wholly independent. "}, "run_times": ["melt and quench of 2 cells with the learned potential PET-MAD, 64 runs (164 atoms): 3,372 to 6,911 s each on 4 vCPUs (AMD EPYC).", "r²SCAN relaxation in our DFT code, 128 runs (164 atoms): 130 to 1,704 s each on 16 vCPUs (AMD EPYC, Intel Xeon).", "HSE06 single point in our DFT code, 4 runs (164 atoms): 450 to 790 s each on 16 vCPUs (AMD EPYC)."]}